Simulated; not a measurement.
{"formula": "CsCu2TaSe4", "space_group": "Ama2", "property": "relaxed structure and formation energy", "method": {"name": "r²SCAN+rVV10", "program": "dft"}, "notes": ["A learned potential took the relaxation's first steps, and DFT finished it. No distortion of lower symmetry was looked for, except any that an order of spins or orbitals brings, so the crystal may be unstable against one.", "The values with spin–orbit coupling rest on a further run, with no atom moved. All the others leave it out.", "The hull is built from a list of measured and predicted phases of these elements, in the same method. Most of those were relaxed by a learned potential and then loosely by DFT, which in a few left the potential's cell as it was.", "In our tests the cohesive energies of 22 transition metals missed by 0.4 eV per atom on average, and a compound carries its elements' errors in proportion.", "A label such as Cu1 counts that element's sites, in the structure's order.", "The formation energy is relative to bcc Cs, fcc Cu, bcc Ta and trigonal Se.", "Our list of phases has no other structure of this formula, so none was compared.", "r²SCAN+rVV10 puts Cu's and Ag's filled d levels too high, so such a compound's gap is typically 0.6 to 1.1 eV too narrow, and can close."], "structure": {"cell": {"a": 7.754, "b": 19.65, "c": 5.698}, "sites": [["Cs", "4b", 0.25, 0.184, 0], ["Cu", "4a", 0, 0, 0.2633], ["Cu", "4b", 0.25, 0.3977, 0.2497], ["Ta", "4b", 0.25, 0.3952, 0.7502], ["Se", "4b", 0.25, 0.2973, 0.498], ["Se", "4b", 0.25, 0.4974, 0.5037], ["Se", "8c", 0.0036, 0.1031, 0.498]], "relaxed_in": "r²SCAN+rVV10", "before_relaxation": {"source": "a calculated one from the Open Quantum Materials Database", "space_group": "Ama2", "cell": {"a": 7.906, "b": 19.903, "c": 5.775}, "sites": [["Cs", "4b", 0.25, 0.1839, 0], ["Cu", "4a", 0, 0, 0.2592], ["Cu", "4b", 0.25, 0.396, 0.2449], ["Ta", "4b", 0.25, 0.3948, 0.7458], ["Se", "4b", 0.25, 0.2969, 0.4972], ["Se", "4b", 0.25, 0.4963, 0.5008], ["Se", "8c", 0.0005, 0.1039, 0.4908]]}}, "values": {"formation_energy_eV_per_atom": -0.885, "energy_above_hull_meV_per_atom": 0, "cohesive_energy_eV_per_atom": 4.41, "band_gap_eV": 2.01, "gap_is_direct": false, "least_direct_gap_eV": 2.06, "density_g_per_cm3": 5.79, "volume_Å3_per_atom": 27.13, "magnetic_order": "none", "formation_energy_with_spin_orbit_eV_per_atom": -0.883, "band_gap_with_spin_orbit_eV": 1.96, "least_direct_gap_with_spin_orbit_eV": 2.02, "dimensions_of_bonding": 3, "is_polar": true, "nearest_neighbours_Å": {"Ta–Se": 2.4, "Cu–Se": 2.43, "Cs–Se": 3.61}, "neighbours": {"Cs": "9 Se at 3.61 to 3.89 Å [2 more Se at 4.62 Å]", "Cu1 and Cu2": "4 Se at 2.43 to 2.44 Å and 2 Ta at 2.83 to 2.85 Å [CuSe₄ tetrahedron, angles 105 to 113°]", "Ta": "4 Se (1 at 2.40, 2 at 2.42 and 1 at 2.45 Å) and 4 Cu (2 at 2.83 and 2 at 2.85 Å) [TaSe₄ tetrahedron]", "Se1": "1 Ta at 2.40 Å, 1 Cu at 2.43 Å (Ta–Se–Cu 72°) and 4 Cs (1 at 3.61, 1 at 3.62 and 2 at 3.89 Å)", "Se2": "3 Cu at 2.44 Å, 1 Ta at 2.45 Å and 1 Cs at 3.67 Å", "Se3": "1 Ta at 2.42 Å, 2 Cu at 2.43 Å and 2 Cs at 3.77 and 3.79 Å"}, "shortest_distances_of_other_pairs_Å": {"Cu–Cu": 3.88}, "lowest_mixture_of_other_formulas": [{"formula": "Cu3TaSe4", "space_group": "P-43m", "share_of_atoms": 0.5, "formation_energy_eV_per_atom": -0.567, "structure_is_from": "the Materials Project"}, {"formula": "Cs2CuTaSe4", "space_group": "Fddd", "share_of_atoms": 0.5, "formation_energy_eV_per_atom": -1.16, "structure_is_from": "our own calculations"}], "energy_above_that_mixture_meV_per_atom": -21}, "notes_on_the_results": {"notes": ["Through its 4 Se, Cu1 shares edges with 2 Ta, and corners with 6 Cu (Cu–Se–Cu 105 to 112°). Through its 4 Se, Cu2 shares edges with 2 Ta, and corners with 4 Cu (Cu–Se–Cu 108 to 112°). Through its 4 Se, Ta shares edges with 4 Cu. That count leaves out Cs.", "The relaxed crystal is itself among the listed phases, one from OQMD.", "No moments survive from a start with parallel spins.", "The band gap is indirect, from the zone-boundary point k = (0, 1, 0) to the zone-boundary point k = (0.5, 0, 0). The least direct gap lies at the zone-boundary point k = (0, 0.5, 0.5). Here k is in the reciprocal axes of the conventional cell."], "on_the_method": {"known_error": "On compounds with a large volume per atom in our tests, it missed measured formation enthalpies by 0.06 eV per atom and volumes by 1.7% on average. Its competing phases and elements may have used any of our builds. Put on one zero, their energies agreed within 0.13 meV per atom in nine of ten, but about one magnetic run in fifty ended in another state."}}, "run_times": {"relaxation_and_ground_state": ["The learned potential PET-MAD, first guess at the structure, which DFT may not use (16 atoms): 16 s on 4 vCPUs (Intel Xeon).", "r²SCAN+rVV10 single point, 3 runs (16 atoms): from 19 s (20 k-points) to 30 s (120 k-points) on 4 vCPUs, summing to 72 s.", "r²SCAN+rVV10 relaxation (16 atoms, 24 k-points, 6 steps): 42 s on 4 vCPUs (Intel Xeon 6975P-C).", "r²SCAN+rVV10 single point with band energies, 2 runs (16 atoms, 24 k-points): 54 s (bands at 27 k-points) and 1.8 min (bands at 50 k-points) on 4 vCPUs (Intel Xeon).", "r²SCAN+rVV10+SOC single point with band energies (16 atoms, 20 k-points, bands at 9 k-points): 1.8 min on 4 vCPUs (Intel Xeon 6975P-C).", "Together these used 27 vCPU-minutes."]}}